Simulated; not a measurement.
{"formula": "Hf2Ir", "space_group": "I4/mcm", "property": "optical response and colour of a metal", "method": {"name": "r²SCAN", "program": "dft", "known_error": "In our tests on 21 metals, its reflectance near 633 nm missed the measured one by 4 percentage points in the median, but by 19 to 28 in copper, TiN and AuAl₂, and in an earlier test by 38 in VN."}, "notes": ["The spectrum is that of independent particles, without local fields or spin–orbit coupling. The free electrons' damping isn't calculated, but taken as 0.1 eV. The transitions between bands are smeared by 0.1 eV, and their lifetimes, which would smooth peaks and dips, are left out.", "A reflectance is a flat surface's at normal incidence, and the colour is that of its mirror reflection in daylight. They and ε are means over polarisations. The film is free-standing and has that mean ε, and the sunlight is AM1.5G. The sphere is far smaller than the wavelength, and a value for a range is a mean over photon energy.", "The lowest plasmon is taken as the first energy at which ε₁ rises through zero with an ε₂ under 2, or under 5 if that zero is sharp. The strongest peak of energy loss can lie far higher. Over 8 eV ε₁ often grazes zero, so the plasmon can be many eV wide, and another zero could have counted. Its energy hasn't been tested against measurement."], "caution": "The crystal's structure or ground state is in some doubt; see the notes after the results.", "values": {"unscreened_plasma_energy_of_free_electrons_eV": 3.55, "least_unscreened_plasma_energy_over_polarisations_eV": 3.16, "polarisation_of_plasmon_and_onset": "across c", "lowest_plasmon_eV": 16.22, "interband_onset_eV": null, "reflectance_percent": {"450 nm": 51, "550 nm": 49, "633 nm": 54, "650 nm": 54}, "permittivity_at_633_nm": {"ε1": 1.0, "ε2": 16}, "interband_ε2": {"0.5 eV": 47, "0.75 eV": 61, "1 eV": 47, "1.25 eV": 36, "1.5 eV": 23, "2 eV": 16, "3 eV": 13, "5 eV": 9.9}, "colour_CIELAB": {"L*": 76, "a*": 3, "b*": 0, "C*": 3}, "sunlight_absorbed_by_an_opaque_piece_percent": 43, "daylight_through_a_10_nm_film_percent": 26, "width_of_hyperbolic_range_eV": 0.0, "absorption_of_a_small_sphere_in_water_um2_per_um3": {"400 to 700 nm": 15, "700 to 1350 nm": 5.1}, "mean_interband_ε2_from_800_to_2500_nm": 44}, "structure": {"cell": {"a": 6.439, "c": 5.74}, "sites": [["Hf", "8h", 0.1753, 0.6753, 0], ["Ir", "4a", 0, 0, 0.25]], "relaxed_in": "r²SCAN", "starting_structure": "a guess, made by putting other elements into a known structure and scaling its cell"}, "ground_state": {"method": "r²SCAN", "program": "dft", "energy_above_hull_meV_per_atom": 57, "magnetic_order": "none"}, "notes_on_the_results": {"notes": ["The free electrons' plasma energy is 3.55 eV (3.7 across c and 3.2 along c). The plasmon is given for light polarised across c, where the crystal conducts best. That polarisation's ε₁ first rises through zero at 0.49 eV, but with an ε₂ of 66 that is too damped to count as a plasmon. The lowest zero that is sharp, or has little loss, is the plasmon at 16.22 eV.", "Up to 8 eV, the mean ε₂ of the transitions between bands has local peaks of 61 at 0.8 eV and 13 at 4.0 eV. For light polarised across c, the ε₂ of the transitions between bands is already over 1 at 0.3 eV, the lowest energy that is looked at, so no onset is given. A clear window, in which it stays under 1 just above the plasmon, is looked for only where the plasmon lies under 5 eV.", "At 633 nm, by axis, ε is −5.5 + 17i across c and 14 + 15i along c. Depending on the polarisation, it reflects 58% across c and 44% along c, a contrast of 14 points.", "The absorption of a small sphere of it in water has no strong, clear peak between 0.5 and 5 eV, but rises to 51 μm² per μm³ by 5 eV. The sphere's plasmon needs ε₁ near −3.5 and a small ε₂.", "From 1.41 eV to 2.26 eV, ε₁ is negative for one polarisation and positive for another, and that is the widest of several such stretches. But to count as hyperbolic it has to be larger in size than ε₂ in both, and no such range is 0.05 eV wide. Within that stretch it comes nearest at 1.88 eV, where ε is −6.7 + 19i across c and 13 + 13i along c.", "The remaining notes are on the crystal's structure and ground state.", "The crystal lies 57 meV per atom above another structure of this formula, one from OQMD in space group Pnma."]}, "run_times": {"this_property": ["r²SCAN single point with independent-particle optics (6 atoms, 8×8×8 k-mesh, 135 bands, k·p interpolation between the k-points): 2.8 min on 4 vCPUs (Intel Xeon)."]}}